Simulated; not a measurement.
{"title": "SnCl₂(g) + H* → SnHCl₂*, at a surface Si atom on H-covered Si(001)-2×1", "sort": "insertion in a surface bond", "process": "epitaxy on Si from the vapour, or its doping, pretreatment or contamination", "equation": "SnCl₂(g) + H* → SnHCl₂*", "surface": "H-covered Si(001)-2×1: rows of dimers, eight to a cell. Each dangling bond bears H. The site is a surface Si atom. In the equation, * marks a group on the surface.", "molecules": ["tin dichloride"], "series": [{"series": "insertion in a surface bond, as the reaction changes (crystal: Si; face: (001)-2×1; cover of the other sites: H; at a surface Si atom)", "what_changes": "the reaction", "here": "SnCl₂(g) + H* → SnHCl₂*"}, {"series": "insertion in a surface bond, as the crystal changes (reaction: SnCl₂(g) + H* → SnHCl₂*; face: (001)-2×1; cover of the other sites: H)", "what_changes": "the crystal", "here": "Si, at a surface Si atom"}, {"series": "insertion in a surface bond, as the face changes (reaction: SnCl₂(g) + H* → SnHCl₂*; crystal: Si; cover of the other sites: H; at a surface Si atom)", "what_changes": "the face", "here": "(001)-2×1"}, {"series": "insertion in a surface bond, as the site's atoms change (reaction: SnCl₂(g) + H* → SnHCl₂*; crystal: Si; face: (001)-2×1; cover of the other sites: H)", "what_changes": "the site's atoms", "here": "at a surface Si atom"}], "method": {"slab": "The slab has 7 atomic layers, and was built at the bulk's r²SCAN+rVV10 lattice constants. Its lowest two layers are held, as is the underside's ending of H. The top's reconstruction and cover were chosen, and weren't tested against others. For this record DFT relaxed all but the 64 held atoms of the slab's 160 (Si₁₁₂H₄₈), in a periodic cell of 15.37 by 15.37 Å at 90° (2.36 nm²) that is 25 Å high. Any DFT that went into making the slab beforehand, as for its lattice constants, was done in our DFT code, another plane-wave PAW code.", "dft": "Plane-wave PAW DFT in VASP 6.6.1, with a cutoff of 500 eV, the single k-point (0.25, 0.25), Gaussian smearing of 0.02 eV and a dipole correction. Each gas is one molecule in a box, at the same cutoff. The PAW datasets are VASP's Cl_h, H_GW, Si and Sn_d, whose projectors are applied in real space on slabs. Structures were converged on r²SCAN+rVV10's own forces, to 0.03 eV/Å unless a doubt says otherwise, by our optimiser, in which a learned potential only chooses the next point, or for some of this step's minima by a preconditioned L-BFGS on DFT's forces alone. Each energy is then a single point from a fresh start, with its total moment held at a whole number. Where a closed shell on a slab had orbitals that polarise easily, or a narrow gap, a start with opposed moments was tried too, and a triplet if that won, if the gap was narrow or, in r²SCAN+rVV10, if one atom had filled and empty levels close together. A molecule with a small gap was tried at other total moments. Other methods began from r²SCAN+rVV10's moments, and on a slab kept an open shell's total. The lowest state is given, and that search can miss a lower one. The values in HSE06-D3(BJ), rev-vdW-DF2 and RPBE are such single points on r²SCAN+rVV10's structures, and not those methods' own minima or saddles. RPBE has no dispersion term, so can put a state that dispersion binds, as it does a large adsorbed molecule, far too high. Short launches in RPBE start each run, seed its spins, and print the charges of r²SCAN+rVV10's orbitals, which they then hold still. Their energies and forces, of which VASP can warn, aren't used.", "search": "Paths were searched with the potential PET-MAD (PET-MAD-S 1.6, learned from r²SCAN without spin), with D3(BJ) added. From 1 choice of reacting atoms it relaxed 112 poses with the bonds half made, tried to climb from 21 of them to saddles, and drove the bonds from 10 other starts, and found 24 paths, repeats included. 4 of the lowest paths were then tried in DFT. The record gives one that runs downhill from the gas if there is one, and otherwise the lowest, preferring those without side reactions. Each saddle has a negative curvature in DFT, and was followed down on both sides. A lower path, or another reaction altogether, may exist. Any barrier between the gas and the path's start wasn't searched for in DFT. For the product, DFT also began from a like step's form, with this step's elements put in and relaxed on a learned potential.", "clusters": "A value “on a cluster” is the slab's in HSE06-D3(BJ), plus the named method's less HSE06-D3(BJ)'s on H10Cl2Si4Sn, which is cut from each structure around the reacting atoms, with H on its 8 cut bonds. A gas is its own cluster. Those runs are PySCF's, all-electron and scalar-relativistic (X2C), with density fitting and no counterpoise correction. The functionals are in x2c-TZVPPall with added diffuse functions, and the VV10 and rVV10 terms are evaluated on densities that were converged without them. CCSD(T) is on restricted Hartree–Fock orbitals in x2c-TZVPPall, with a frozen core, and without the empty natural orbitals that MP2 and HSE06 hardly fill. MP2 adds those orbitals and the step to x2c-QZVPPall with diffuse functions, without extrapolating. Whatever the cluster leaves out, such as most of a molecule's binding by dispersion, stays the hybrid's. As a test of the cut, the change from r²SCAN+rVV10 to HSE06-D3(BJ) in the barrier differs by 0.01 eV between cluster and slab, or 1% of that value. In six other cases, ωB97M-V's values on a cluster lay a mean 0.07 eV (6%) from its values on the whole slab in our DFT code, mostly binding more, and 0.19 eV (25%) for one adsorption.", "zero_point_terms": "They are harmonic, from the vibrations of 9 atoms at and around the reacting bonds, with all the others held. Each is for r²SCAN+rVV10's own states, and needn't suit a method whose value is between others. DFT's are from central differences of 0.03 Å, which soften the turning of an X–H, so that a free H₂'s or HF's reads up to about 200i cm⁻¹. "}, "known_errors": ["This sort of step hasn't been checked against measurements. Where 17 of our saddles' energies from the gas were set against experiments, mostly for small molecules on silicon and metals, r²SCAN+rVV10 was off by 0.38 eV on average (70% of their mean size), and too low in 16. On the same structures the error was 0.30 eV (55%) in rev-vdW-DF2, 0.28 eV (51%) in RPBE. These checks, and any counts of repeated searches, are from calculations in our DFT code, another code. On our DFT code's structures for 81 cases, VASP's barriers and energies differed from that code's by a mean 0.016 eV in r²SCAN+rVV10 (1.4% of their mean size), by 0.009 eV or less in HSE06-D3(BJ) and RPBE (under 1%), and by 0.031 eV in rev-vdW-DF2 (3%). In the 38 quickest of 64 cases that were repeated whole, r²SCAN+rVV10's values differed by a median 0.013 eV (1%). But three of those searches ended with another path or site, and had values up to fourfold, or 1.5 eV, apart.", "In 94 random steps of this kind, a second search with two to four times the tries found a path more than 0.1 eV lower, or one with no barrier, in 6, where barriers averaged 1.0 eV. Six slower ones hadn't ended, and neither search can find a mechanism that wasn't among its routes.", "In our DFT code, a finer k-mesh moved barriers and reaction energies by under 0.01 eV on average (under 1%), and by 0.17 eV at most.", "Energies are electronic ones, extrapolated to no smearing, with no zero-point, thermal or entropy terms and no spin–orbit coupling. They hold for this slab and coverage, and the slab's size wasn't varied for this case."], "reacting_bonds": {"site_and_mechanism": "the Sn atom enters the Si–H bond", "bonds_to_form": ["Sn161–Si11", "Sn161–H159"], "bonds_to_break": ["Si11–H159"]}, "outcome": "One saddle was found on the path.", "values": [{"quantity": "barrier", "definition": "The energy of the saddle less that of the path's start.", "eV": {"r²SCAN+rVV10": 1.49, "CCSD(T) on a cluster": 1.6, "HSE06-D3(BJ)": 1.51, "rev-vdW-DF2": 1.49, "RPBE": 1.38, "ωB97M-V on a cluster": 1.64}, "agreement": "The slab's 3 methods with dispersion span 0.02 eV, or 1% of r²SCAN+rVV10's value.", "zero_point_term_to_add_eV": {"r²SCAN+rVV10": -0.05}}, {"quantity": "saddle's energy from the gas", "definition": "The energy of the saddle less that of the reactants apart. It's negative where the saddle lies below the gas's level.", "eV": {"r²SCAN+rVV10": 0.86, "CCSD(T) on a cluster": 0.92, "HSE06-D3(BJ)": 0.72, "rev-vdW-DF2": 0.89, "RPBE": 1.7, "ωB97M-V on a cluster": 0.94}, "agreement": "The slab's 3 methods with dispersion agree on the sign, and span 0.17 eV, or 20% of r²SCAN+rVV10's value. RPBE, without dispersion, has the same sign as r²SCAN+rVV10.", "zero_point_term_to_add_eV": {"r²SCAN+rVV10": -0.05}}, {"quantity": "reverse barrier", "definition": "The energy of the saddle less that of the path's end.", "eV": {"r²SCAN+rVV10": 1.36, "CCSD(T) on a cluster": 1.44, "HSE06-D3(BJ)": 1.4, "rev-vdW-DF2": 1.18, "RPBE": 1.38, "ωB97M-V on a cluster": 1.49}, "agreement": "The slab's 3 methods with dispersion span 0.22 eV, or 16% of r²SCAN+rVV10's value.", "zero_point_term_to_add_eV": {"r²SCAN+rVV10": -0.06}}, {"quantity": "largest rise", "definition": "Each method's own largest rise from one state to a later one, between the reactants and the products, among the states that it calculated. In r²SCAN+rVV10 it's from the path's start to the saddle.", "eV": {"r²SCAN+rVV10": 1.49, "CCSD(T) on a cluster": 1.6, "HSE06-D3(BJ)": 1.51, "rev-vdW-DF2": 1.49, "RPBE": 1.7, "ωB97M-V on a cluster": 1.64}, "agreement": "The slab's 3 methods with dispersion span 0.02 eV, or 1% of r²SCAN+rVV10's value.", "zero_point_term_to_add_eV": {"r²SCAN+rVV10": -0.05}}, {"quantity": "adsorption energy", "definition": "The energy of the path's start less that of the reactants apart. It's negative where the gas binds, before it reacts. Only places near the reacting sites were searched.", "eV": {"r²SCAN+rVV10": -0.63, "CCSD(T) on a cluster": -0.68, "HSE06-D3(BJ)": -0.79, "rev-vdW-DF2": -0.6, "RPBE": 0.32, "ωB97M-V on a cluster": -0.69}, "agreement": "The slab's 3 methods with dispersion agree on the sign, and span 0.19 eV, or 30% of r²SCAN+rVV10's value. RPBE, without dispersion, has the opposite sign to r²SCAN+rVV10.", "zero_point_term_to_add_eV": {"r²SCAN+rVV10": 0.0}}, {"quantity": "reaction energy", "definition": "The energy of the path's end less that of the reactants apart. It's negative where the step releases energy. The product is the minimum in which this path ends, and may not be the lowest.", "eV": {"r²SCAN+rVV10": -0.5, "CCSD(T) on a cluster": -0.52, "HSE06-D3(BJ)": -0.69, "rev-vdW-DF2": -0.29, "RPBE": 0.32, "ωB97M-V on a cluster": -0.55}, "agreement": "The slab's 3 methods with dispersion agree on the sign, and span 0.40 eV, or 80% of r²SCAN+rVV10's value. RPBE, without dispersion, has the opposite sign to r²SCAN+rVV10.", "zero_point_term_to_add_eV": {"r²SCAN+rVV10": 0.01}}, {"quantity": "reaction energy to the lowest product found", "definition": "The same equation's energy, to the lowest product found, which DFT relaxed from a form that this or a like step had reached. This case's series take this value. Its route or site, before it relaxed: on the same Si, with the SnHCl₂ turned. In it Si11 is bonded to Si23, Si27, Si12 and Sn161; H159 is bonded to Sn161; Sn161 is bonded to H159, Cl163, Cl162 and Si11. It's the lower of the two in r²SCAN+rVV10, but in RPBE the product of the plain reaction energy lies lower.", "eV": {"r²SCAN+rVV10": -0.6, "HSE06-D3(BJ)": -0.81, "rev-vdW-DF2": -0.4, "RPBE": 0.43}, "agreement": "The slab's 3 methods with dispersion agree on the sign, and span 0.41 eV, or 68% of r²SCAN+rVV10's value. RPBE, without dispersion, has the opposite sign to r²SCAN+rVV10."}], "rate_constants": {"about": "log₁₀ of rates in s⁻¹ over one saddle at one site, by harmonic transition-state theory. Each takes its method's energies, and r²SCAN+rVV10's quantum vibrations of the atoms that the zero-point terms cover, with those under 50 cm⁻¹ raised to that. The spread is that of the methods with dispersion. It isn't the whole error, since tunnelling, other paths, anharmonic motion and the other atoms' entropy are left out. None is given where a barrier is too low for the theory, or from a molecule that the method binds by under 3kT. They haven't been checked against measurements, and aren't rates of growth or etching.", "tables": [{"of": "From the gas over the saddle. It's for a free site and an ideal gas at 1 Torr, and holds while adsorbed molecules mostly desorb again. None is given where they would mostly fill the site.", "rates": [{"celsius": 400, "log10_per_second": {"r²SCAN+rVV10": -5.3, "CCSD(T) on a cluster": -5.8, "HSE06-D3(BJ)": -4.2, "rev-vdW-DF2": -5.5, "RPBE": -11.6, "ωB97M-V on a cluster": -5.9}, "spread_in_decades": 1.7}, {"celsius": 600, "log10_per_second": {"r²SCAN+rVV10": -3.7, "CCSD(T) on a cluster": -4.0, "HSE06-D3(BJ)": -2.8, "rev-vdW-DF2": -3.8, "RPBE": -8.5, "ωB97M-V on a cluster": -4.1}, "spread_in_decades": 1.3}, {"celsius": 800, "log10_per_second": {"r²SCAN+rVV10": -2.6, "CCSD(T) on a cluster": -2.9, "HSE06-D3(BJ)": -1.9, "rev-vdW-DF2": -2.7, "RPBE": -6.5, "ωB97M-V on a cluster": -3.0}, "spread_in_decades": 1.1}, {"celsius": 1000, "log10_per_second": {"r²SCAN+rVV10": -1.8, "CCSD(T) on a cluster": -2.1, "HSE06-D3(BJ)": -1.2, "rev-vdW-DF2": -1.9, "RPBE": -5.2, "ωB97M-V on a cluster": -2.1}, "spread_in_decades": 0.9}]}, {"of": "From the path's start over the saddle. The molecule can desorb instead, so this doesn't rank gases by how readily they react.", "rates": [{"celsius": 400, "log10_per_second": {"r²SCAN+rVV10": 1.9, "CCSD(T) on a cluster": 1.1, "HSE06-D3(BJ)": 1.8, "rev-vdW-DF2": 1.9, "RPBE": null, "ωB97M-V on a cluster": 0.9}, "spread_in_decades": 1.0}, {"celsius": 600, "log10_per_second": {"r²SCAN+rVV10": 4.5, "CCSD(T) on a cluster": 3.8, "HSE06-D3(BJ)": 4.3, "rev-vdW-DF2": 4.4, "RPBE": null, "ωB97M-V on a cluster": 3.6}, "spread_in_decades": 0.9}, {"celsius": 800, "log10_per_second": {"r²SCAN+rVV10": 6.0, "CCSD(T) on a cluster": 5.5, "HSE06-D3(BJ)": 5.9, "rev-vdW-DF2": 6.0, "RPBE": null, "ωB97M-V on a cluster": 5.4}, "spread_in_decades": 0.6}, {"celsius": 1000, "log10_per_second": {"r²SCAN+rVV10": 7.1, "CCSD(T) on a cluster": 6.7, "HSE06-D3(BJ)": 7.0, "rev-vdW-DF2": 7.1, "RPBE": null, "ωB97M-V on a cluster": 6.5}, "spread_in_decades": 0.6}]}, {"of": "Backwards from the path's end over the saddle.", "rates": [{"celsius": 400, "log10_per_second": {"r²SCAN+rVV10": 3.1, "CCSD(T) on a cluster": 2.5, "HSE06-D3(BJ)": 2.8, "rev-vdW-DF2": 4.4, "RPBE": 3.0, "ωB97M-V on a cluster": 2.2}, "spread_in_decades": 2.2}, {"celsius": 600, "log10_per_second": {"r²SCAN+rVV10": 5.4, "CCSD(T) on a cluster": 4.9, "HSE06-D3(BJ)": 5.2, "rev-vdW-DF2": 6.4, "RPBE": 5.3, "ωB97M-V on a cluster": 4.7}, "spread_in_decades": 1.7}, {"celsius": 800, "log10_per_second": {"r²SCAN+rVV10": 6.8, "CCSD(T) on a cluster": 6.5, "HSE06-D3(BJ)": 6.7, "rev-vdW-DF2": 7.7, "RPBE": 6.7, "ωB97M-V on a cluster": 6.2}, "spread_in_decades": 1.5}, {"celsius": 1000, "log10_per_second": {"r²SCAN+rVV10": 7.8, "CCSD(T) on a cluster": 7.5, "HSE06-D3(BJ)": 7.7, "rev-vdW-DF2": 8.5, "RPBE": 7.8, "ωB97M-V on a cluster": 7.3}, "spread_in_decades": 1.2}]}]}, "notes": ["HSE06-D3(BJ)'s exact exchange is on VASP's coarser grid (PRECFOCK = Fast). "], "states": {"about": "All of these are r²SCAN+rVV10's, unless a key names another method. An atom's number is its place in the cell, and a bonded neighbour is any atom within about 1.3 times the sum of the covalent radii, which at a saddle can be a mere contact. Energies count from the surface before the step, with any arriving gas far away. An imaginary wavenumber is from DFT's curvature along a direction that the optimiser's model gave, so its size is roughly a lower limit. Stiff vibrations are the harmonic ones above 1300 cm⁻¹, of the atoms around the reacting bonds alone. A slab's gap and edges are those of the whole thin slab at its k-points, surface states and underside included, so they aren't the material's own. Those points omit Γ, so they can overstate even the slab's gap, and serve only to compare states. Where a molecule has no bound empty level, its LUMO is a state of its box. The dipole is the whole cell's, and is positive where its positive end is on top. Bader's charges are left out where their basins were doubtful, and on a slab with covalent bonds between like atoms, where their signs can mislead. Hirshfeld's are on another scale, and are usually several times smaller. ", "in_order": [{"state": "the surface before the step", "is": "a minimum", "lengths_Å": {"Si11–H159": 1.49}, "stiff_vibrations_per_cm": [2153, 2159], "bonded_neighbours_Å": {"Si11": "H159 1.49, Si23 2.35, Si27 2.36, Si12 2.41", "H159": "Si11 1.49"}, "hirshfeld_charges_e": {"Si11": 0.07, "H159": -0.07}, "gap_eV": {"r²SCAN+rVV10": 1.98, "HSE06-D3(BJ)": 2.41}, "band_edges_from_the_vacuum_eV": {"r²SCAN+rVV10": {"highest_filled": -5.38, "lowest_empty": -3.4}, "HSE06-D3(BJ)": {"highest_filled": -5.62, "lowest_empty": -3.21}}, "dipole_e_Å": 0.21}, {"state": "the arriving gas", "is": "a molecule of SnCl₂", "bonded_neighbours_Å": {"Sn161": "Cl163 2.37, Cl162 2.37"}, "hirshfeld_charges_e": {"Sn161": 0.47}, "homo_lumo_gap_eV": {"r²SCAN+rVV10": 3.51, "HSE06-D3(BJ)": 4.14}}, {"state": "the path's start", "is": "a minimum", "energy_eV": -0.63, "lengths_Å": {"Sn161–Si11": 3.56, "Sn161–H159": 2.09, "Si11–H159": 1.54}, "stiff_vibrations_per_cm": [1890, 2151], "bonded_neighbours_Å": {"Si11": "H159 1.54, Si23 2.35, Si27 2.35, Si12 2.39", "H159": "Si11 1.54, Sn161 2.09", "Sn161": "H159 2.09, Cl163 2.41, Cl162 2.41"}, "hirshfeld_charges_e": {"Si11": 0.08, "H159": -0.09, "Sn161": 0.42}, "gap_eV": {"r²SCAN+rVV10": 1.9, "HSE06-D3(BJ)": 2.34}, "dipole_e_Å": 0.34}, {"state": "the saddle", "is": "a saddle", "energy_eV": 0.86, "lengths_Å": {"Sn161–Si11": 2.64, "Sn161–H159": 1.89, "Si11–H159": 2.03}, "angles_deg": {"H159–Si11–Sn161": 45, "Si11–H159–Sn161": 85}, "imaginary_wavenumber_per_cm": 315, "stiff_vibrations_per_cm": [1378, 2161], "bonded_neighbours_Å": {"Si11": "Si23 2.33, Si27 2.33, Si12 2.46, Sn161 2.64", "H159": "Sn161 1.89", "Sn161": "H159 1.89, Cl163 2.37, Cl162 2.37, Si11 2.64"}, "hirshfeld_charges_e": {"Si11": 0.06, "H159": -0.11, "Sn161": 0.32}, "gap_eV": {"r²SCAN+rVV10": 1.35, "HSE06-D3(BJ)": 1.79}, "dipole_e_Å": -0.2}, {"state": "the path's end", "is": "a minimum", "energy_eV": -0.5, "lengths_Å": {"Sn161–Si11": 2.57, "Sn161–H159": 1.71, "Si11–H159": 3.89}, "stiff_vibrations_per_cm": [1896, 2174], "bonded_neighbours_Å": {"Si11": "Si23 2.35, Si27 2.35, Si12 2.41, Sn161 2.57", "H159": "Sn161 1.71", "Sn161": "H159 1.71, Cl162 2.35, Cl163 2.36, Si11 2.57"}, "hirshfeld_charges_e": {"Si11": -0.01, "H159": -0.07, "Sn161": 0.41}, "gap_eV": {"r²SCAN+rVV10": 1.97, "HSE06-D3(BJ)": 2.41}, "dipole_e_Å": -0.25}]}, "structures": {"about": "Positions in Å of the reacting groups and the atoms that hold them, with the vacuum along +z. The slab is periodic in its plane, so two bonded atoms may be printed a cell apart. The minima and saddles are r²SCAN+rVV10's.", "the path's start": "Si11 8.50 7.69 14.88; Si12 10.89 7.69 14.93; Si23 7.79 5.74 13.79; Si27 7.79 9.64 13.79; H159 8.15 7.69 16.39; Sn161 6.92 7.67 18.07; Cl162 5.74 5.86 16.99; Cl163 5.73 9.50 17.03", "the saddle": "Si11 8.34 7.69 14.81; Si12 10.79 7.69 14.98; Si23 7.78 5.71 13.71; Si27 7.78 9.66 13.71; H159 6.40 7.69 15.40; Sn161 7.11 7.69 17.15; Cl162 5.80 5.84 17.82; Cl163 5.82 9.55 17.83", "the path's end": "Si11 8.43 7.69 14.91; Si12 10.84 7.69 14.97; Si23 7.79 5.74 13.76; Si27 7.79 9.64 13.76; H159 6.38 7.69 18.22; Sn161 7.89 7.68 17.42; Cl162 9.05 5.84 18.31; Cl163 9.06 9.52 18.30"}, "run_times": ["relaxations with the learned potential PET-MAD and D3(BJ) (160 atoms): 34 s on 8 vCPUs (AMD EPYC).", "search for the step's paths with the learned potential PET-MAD and D3(BJ) (163 atoms): 5,196 s on 16 vCPUs (AMD EPYC).", "single points of a molecule or a capped cluster in HSE06-D3(BJ), ωB97M-V, r²SCAN+rVV10, in a triple-zeta basis, in PySCF, 5 runs (3 to 17 atoms): 37 to 174 s each on 8 vCPUs (AMD EPYC, Intel Xeon).", "CCSD(T) of a molecule or a capped cluster in a triple-zeta basis, with MP2 in a quadruple-zeta one, in PySCF, 2 runs (3 to 14 atoms): 41 to 69 s each on 8 vCPUs (AMD EPYC, Intel Xeon).", "CCSD(T) of a molecule or a capped cluster in a triple-zeta basis, with MP2 in a quadruple-zeta one, in PySCF, 3 runs (17 atoms): 471 to 691 s each on 16 vCPUs (AMD EPYC)."]}